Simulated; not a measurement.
{"formula": "Pd2HfAl", "space_group": "Fm-3m", "property": "vacancy", "of": {"defect": "Hf vacancy", "charge": 0}, "method": {"name": "r²SCAN supercell, relaxed in a fixed cell", "program": "dft", "known_error": "In 25 pure metals the vacancy's energy was 0.3 eV from the measured one on average and up to 1.1 eV off; no alloy or metallic compound was checked, and of magnetic compounds only two oxides, whose O vacancies were 0.3 and 0.9 eV too high."}, "notes": ["It is in a supercell of 64 atoms that repeats every 11.1 Å.", "In the compound the chemical potential of Hf is at most its element's, and wherever it is lower, the vacancy costs less by as much.", "The values leave out spin–orbit coupling."], "caution": "Some of these results are doubtful; see the notes after them.", "values": {"formation_energy_with_its_atom_put_in_its_element_eV": 0.68, "the_same_with_no_atom_moved_eV": 2.56, "element_as": "hcp Hf (space group P6_3/mmc)", "change_of_net_moment_muB": 0.0}, "structure": {"cell": {"a": 6.386}, "sites": [["Pd", "8c", 0.25, 0.25, 0.25], ["Hf", "4a", 0, 0, 0], ["Al", "4b", 0.5, 0.5, 0.5]], "relaxed_in": "r²SCAN", "starting_structure": "a calculated one from the Materials Project"}, "ground_state": {"method": "r²SCAN", "program": "dft", "energy_above_hull_meV_per_atom": 0, "magnetic_order": "none"}, "notes_on_the_results": {"notes": ["The energy with no atom moved is rough, since it adds the gain by relaxing as found on the relaxation's coarser k-points.", "Relaxing moves the nearest atoms: 8 Pd by between 0.89 Å inwards and 0.11 Å outwards; 6 Al by 0.03 Å outwards. The distances that shorten by 0.4 Å or more, to under 3.6 Å, are 6 Pd–Pd from 4.52 to 3.07 Å.", "The final run's finer k-points raised the vacancy's energy by 0.14 eV, which is included. One Al lies 7.1 Å away, about as far as the supercell reaches, yet its bond to one Hf, which is 4.5 Å from the defect, goes from 3.19 to 3.35 Å. So the distortion may be that of the defect and its copies together, and a lone one's may differ. A learned potential (PET-OMat) gave DFT its first guess. It also pushed the atoms around this vacancy to look for other minima, and the lowest that it reached in that way led DFT to the form that counts. Such a search can miss a still lower one. Also relaxed: the same site from the undistorted crystal, 1.58 eV higher (its largest move is Pd's 0.30 Å). That comparison is only on the relaxation's coarser k-points."]}, "run_times": {"this_property": ["The learned potential PET-OMat, relaxations of a supercell with a vacancy (63 atoms, 1 defect position): 50 s on 16 vCPUs (AMD EPYC).", "r²SCAN relaxation in a fixed cell, 3 runs (3×3×3 k-mesh): from 34 s (63 atoms, 5 steps) to 43 s (63 atoms, 9 steps) on 16 vCPUs (AMD EPYC), summing to 2.0 min.", "r²SCAN single point, 6 runs (63 atoms): from 13 s (3×3×3 k-mesh) to 88 s (6×6×6 k-mesh) on 16 vCPUs (AMD EPYC), summing to 4.3 min.", "r²SCAN single point, 2 runs (4 atoms): 2 s (432 k-points) and 4 s (3,456 k-points) on 4 vCPUs (Intel Xeon 6975P-C).", "Together these used 1.9 vCPU-hours.", "Its runs, timed or not, include those on the perfect crystal, but not any shared ones behind its element's energy."]}}